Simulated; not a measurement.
{"material": "amorphous Al₂Mg₂O₅ on monolayer MoTe₂", "family": "amorphous insulators on monolayer channels", "design": {"channel": "MoTe2", "host": "Al", "guest": "Mg", "share": 0.5, "nitrogen": 0}, "what": "one cell of amorphous Al₂Mg₂O₅", "formula": "Al28Mg28O70", "method": "Quenched from the melt with the learned potential PET-MAD, which also gave the vibrations, and relaxed with its cell in r²SCAN (our DFT code). The gap with vibrations is from one snapshot, so its difference from the gap at rest is noisy. A gap is at Γ. It passes over one filled level for every 20 anions, and up to as many empty ones that are spread over fewer than ten atoms. The optical permittivity is from r²SCAN in VASP.", "check_against_measurements": {"summary": "This method failed its check, against 20 barriers for holes by photoemission on MoS₂ and WS₂ of one or more layers. A change of insulator was 1.31 eV off (root mean square), where 0.5 was allowed and predicting no change gives 1.28. The values were 1.0 eV off, and the worst, one each of TiO₂ and ZnO, 2.5 eV. Three changes of channel on silica were 0.95 eV off, against 0.57. Six conduction edges by internal photoemission were from 0.4 eV too low to 1.4 eV too high. These figures are from before hydrogen was tethered to the anions in the melt. The channel's gap, which the barrier for electrons subtracts, is unchecked, as are the density, the permittivity and the bonds.", "properties": {}}, "caveats": ["By our own rule, a cell is partly crystallised if its cations' strongest Bragg peak is over half a perfect crystal's. Glassy ones have 0.15 to 0.4 of it, and some lie between.", "The hybrid's gaps of these glasses can miss those of real films by about 2 eV either way. Silica's is 9.9 eV against a measured 8.9 (Afanas'ev and Stesmans, 2000)."], "quench_ps": 14.7, "partly_crystallised": false, "density_g_cm3": 3.012, "optical_permittivity_zz": 2.799, "gap_ev": {"r2scan": 3.921, "hse06": 4.952, "dielectric_dependent_pbe0": 6.742, "dielectric_dependent_pbe0_with_vibrations": 6.346}, "cations": {"Al": {"anions_around": 4.321, "median_bond_angstrom": 1.785}, "Mg": {"anions_around": 4.857, "median_bond_angstrom": 2.042}}, "largest_force_left_ev_angstrom": 0.015, "structure_from_learned_potential": {"lattice_angstrom": [[11.236, 0.0, 0.0], [0.0, 11.236, 0.0], [0.0, 0.0, 11.236]], "sites_fractional": [["Mg", 0.6018, 0.2035, 0.2902], ["O", 0.4278, 0.2118, 0.2587], ["Mg", 0.2147, 0.2268, 0.0839], ["O", 0.4076, 0.5117, 0.82], ["Al", 0.7821, 0.9725, 0.8637], ["Mg", 0.4332, 0.3884, 0.251], ["Mg", 0.839, 0.0303, 0.1591], ["Al", 0.3793, 0.0652, 0.2339], ["Al", 0.3512, 0.51, 0.4864], ["O", 0.2501, 0.6328, 0.4792], ["O", 0.8461, 0.5765, 0.3448], ["O", 0.3443, 0.8694, 0.588], ["Mg", 0.5915, 0.5885, 0.1373], ["Al", 0.7568, 0.8139, 0.0446], ["O", 0.0452, 0.1755, 0.1051], ["Al", 0.8167, 0.3974, 0.8796], ["O", 0.4848, 0.2715, 0.7663], ["Mg", 0.5516, 0.8288, 0.2016], ["O", 0.2263, 0.6667, 0.2192], ["Al", 0.3705, 0.1889, 0.8444], ["O", 0.7681, 0.702, 0.6692], ["O", 0.8416, 0.5568, 0.8793], ["O", 0.3967, 0.8431, 0.9655], ["Al", 0.8501, 0.1577, 0.3876], ["O", 0.3373, 0.4212, 0.6192], ["O", 0.9264, 0.1688, 0.5245], ["Al", 0.2041, 0.3553, 0.6787], ["O", 0.765, 0.1288, 0.8547], ["O", 0.6713, 0.3424, 0.9118], ["O", 0.069, 0.4693, 0.3693], ["O", 0.7949, 0.9553, 0.6955], ["Al", 0.3247, 0.7176, 0.5946], ["Mg", 0.5929, 0.6528, 0.6665], ["O", 0.4407, 0.7903, 0.3625], ["O", 0.6391, 0.6955, 0.2784], ["O", 0.4418, 0.685, 0.1502], ["Al", 0.8493, 0.6948, 0.8025], ["Mg", 0.1692, 0.5224, 0.1145], ["O", 0.5223, 0.042, 0.6075], ["O", 0.3098, 0.0385, 0.8266], ["O", 0.4466, 0.5499, 0.3589], ["O", 0.2413, 0.6989, 0.7289], ["Al", 0.9869, 0.5713, 0.2826], ["O", 0.541, 0.7953, 0.7696], ["Mg", 0.9526, 0.1614, 0.9442], ["Mg", 0.9582, 0.323, 0.14], ["O", 0.6098, 0.4599, 0.6685], ["O", 0.3102, 0.3793, 0.4007], ["Mg", 0.3071, 0.7224, 0.0492], ["O", 0.3177, 0.2768, 0.9617], ["Mg", 0.4356, 0.9403, 0.7251], ["O", 0.6958, 0.2202, 0.667], ["Al", 0.7461, 0.846, 0.5927], ["O", 0.4481, 0.6248, 0.574], ["Al", 0.4663, 0.4147, 0.712], ["Al", 0.1312, 0.7959, 0.2243], ["Mg", 0.2665, 0.9568, 0.9814], ["O", 0.1153, 0.9155, 0.8157], ["O", 0.1556, 0.0637, 0.5853], ["O", 0.2449, 0.2214, 0.7395], ["O", 0.632, 0.7182, 0.0163], ["O", 0.0163, 0.1325, 0.7851], ["O", 0.7423, 0.4637, 0.1188], ["Al", 0.3703, 0.6709, 0.2873], ["Al", 0.8171, 0.6292, 0.5015], ["O", 0.0004, 0.5065, 0.1426], ["O", 0.5183, 0.1272, 0.9175], ["Al", 0.6428, 0.3477, 0.0734], ["Mg", 0.8638, 0.1303, 0.6925], ["O", 0.8284, 0.8162, 0.8948], ["O", 0.7301, 0.8971, 0.1792], ["O", 0.5068, 0.43, 0.0904], ["Mg", 0.0976, 0.0751, 0.2434], ["Mg", 0.0827, 0.6548, 0.4872], ["O", 0.8389, 0.7927, 0.4666], ["Al", 0.1737, 0.3565, 0.3325], ["Al", 0.1598, 0.0747, 0.7494], ["Al", 0.1087, 0.7952, 0.7162], ["O", 0.1395, 0.2039, 0.3692], ["O", 0.1457, 0.8336, 0.0702], ["O", 0.8717, 0.7268, 0.1112], ["O", 0.1497, 0.4707, 0.7681], ["Mg", 0.5994, 0.4309, 0.4589], ["O", 0.1387, 0.9177, 0.3238], ["O", 0.6968, 0.127, 0.4193], ["Al", 0.7365, 0.3705, 0.6393], ["Mg", 0.3709, 0.2119, 0.4318], ["O", 0.8752, 0.2825, 0.292], ["Al", 0.5822, 0.0633, 0.0442], ["Mg", 0.8014, 0.7535, 0.2778], ["O", 0.6498, 0.9378, 0.9601], ["O", 0.8619, 0.3847, 0.729], ["O", 0.8934, 0.9962, 0.9955], ["Mg", 0.9886, 0.517, 0.7315], ["O", 0.6086, 0.3749, 0.2938], ["O", 0.0031, 0.6961, 0.7778], ["O", 0.0228, 0.7213, 0.3174], ["O", 0.7759, 0.3888, 0.4918], ["O", 0.0909, 0.817, 0.5599], ["O", 0.9506, 0.5662, 0.5635], ["O", 0.2529, 0.5737, 0.9764], ["O", 0.9226, 0.0336, 0.3141], ["Al", 0.605, 0.1582, 0.5512], ["Al", 0.542, 0.8096, 0.9225], ["Al", 0.0826, 0.1822, 0.5183], ["O", 0.5177, 0.2759, 0.4988], ["Mg", 0.4743, 0.9277, 0.4808], ["O", 0.2577, 0.062, 0.1357], ["O", 0.0965, 0.3296, 0.57], ["O", 0.6612, 0.1857, 0.1175], ["O", 0.3607, 0.0343, 0.3897], ["O", 0.6099, 0.8217, 0.5188], ["O", 0.219, 0.3736, 0.1827], ["O", 0.6632, 0.5957, 0.4922], ["Al", 0.6263, 0.21, 0.8263], ["Al", 0.2599, 0.5696, 0.819], ["O", 0.913, 0.3305, 0.9753], ["Mg", 0.986, 0.8843, 0.4206], ["Al", 0.5664, 0.697, 0.4206], ["Mg", 0.0083, 0.8637, 0.956], ["Mg", 0.2275, 0.9445, 0.4797], ["Mg", 0.8647, 0.5667, 0.0527], ["Mg", 0.7698, 0.4241, 0.2967], ["Mg", 0.3847, 0.4329, 0.9737], ["Mg", 0.9527, 0.4002, 0.4926], ["O", 0.5, 0.9948, 0.1611]]}, "structure_after_r2scan": {"lattice_angstrom": [[11.409, -0.051, 0.119], [-0.051, 11.115, -0.038], [0.119, -0.038, 11.116]], "sites_fractional": [["Mg", 0.5994, 0.2007, 0.2951], ["O", 0.4286, 0.2101, 0.2599], ["Mg", 0.2187, 0.2268, 0.0854], ["O", 0.4071, 0.517, 0.8208], ["Al", 0.7831, 0.9762, 0.8596], ["Mg", 0.4309, 0.3857, 0.2491], ["Mg", 0.8285, 0.0384, 0.161], ["Al", 0.3776, 0.0633, 0.2346], ["Al", 0.3505, 0.5064, 0.4872], ["O", 0.2483, 0.6262, 0.4887], ["O", 0.8455, 0.5777, 0.3412], ["O", 0.3431, 0.8691, 0.5905], ["Mg", 0.595, 0.5887, 0.1334], ["Al", 0.7575, 0.8196, 0.0404], ["O", 0.0514, 0.1772, 0.0994], ["Al", 0.8129, 0.3951, 0.8818], ["O", 0.4849, 0.2729, 0.7669], ["Mg", 0.5549, 0.8284, 0.201], ["O", 0.2339, 0.67, 0.2225], ["Al", 0.3702, 0.1877, 0.8427], ["O", 0.7677, 0.7032, 0.6666], ["O", 0.8431, 0.5559, 0.8758], ["O", 0.3995, 0.8453, 0.9623], ["Al", 0.8494, 0.1555, 0.3863], ["O", 0.3407, 0.4189, 0.6221], ["O", 0.9251, 0.1807, 0.5217], ["Al", 0.2057, 0.3547, 0.6803], ["O", 0.7635, 0.1329, 0.8537], ["O", 0.6691, 0.3422, 0.9163], ["O", 0.0641, 0.4633, 0.3702], ["O", 0.7949, 0.961, 0.6906], ["Al", 0.326, 0.7156, 0.5977], ["Mg", 0.5926, 0.6527, 0.666], ["O", 0.4436, 0.7878, 0.3641], ["O", 0.6395, 0.694, 0.2773], ["O", 0.4464, 0.6844, 0.1464], ["Al", 0.8503, 0.6953, 0.7979], ["Mg", 0.1717, 0.5241, 0.1205], ["O", 0.5164, 0.0448, 0.6094], ["O", 0.3065, 0.0373, 0.8268], ["O", 0.4428, 0.5422, 0.3549], ["O", 0.2416, 0.7015, 0.7348], ["Al", 0.9868, 0.5681, 0.2855], ["O", 0.5423, 0.7953, 0.767], ["Mg", 0.9559, 0.1621, 0.9432], ["Mg", 0.9622, 0.3226, 0.136], ["O", 0.6091, 0.463, 0.6715], ["O", 0.3058, 0.3722, 0.4065], ["Mg", 0.3133, 0.7232, 0.0501], ["O", 0.32, 0.2782, 0.9614], ["Mg", 0.4332, 0.9387, 0.7304], ["O", 0.6912, 0.2221, 0.6664], ["Al", 0.7461, 0.8488, 0.59], ["O", 0.4502, 0.6266, 0.5696], ["Al", 0.4666, 0.417, 0.7141], ["Al", 0.1354, 0.795, 0.2276], ["Mg", 0.2649, 0.955, 0.9814], ["O", 0.1123, 0.9178, 0.8202], ["O", 0.1518, 0.0633, 0.5841], ["O", 0.2459, 0.2203, 0.7396], ["O", 0.6353, 0.7199, 0.013], ["O", 0.0152, 0.1351, 0.7809], ["O", 0.7443, 0.4687, 0.1147], ["Al", 0.3765, 0.6686, 0.2852], ["Al", 0.8164, 0.6282, 0.5013], ["O", 0.0032, 0.5078, 0.1416], ["O", 0.5159, 0.1229, 0.9148], ["Al", 0.642, 0.3484, 0.0835], ["Mg", 0.8627, 0.142, 0.6939], ["O", 0.8281, 0.8199, 0.8884], ["O", 0.7261, 0.8986, 0.1792], ["O", 0.5072, 0.4312, 0.0901], ["Mg", 0.0941, 0.0733, 0.2402], ["Mg", 0.0833, 0.6508, 0.4905], ["O", 0.8396, 0.7933, 0.4639], ["Al", 0.1732, 0.354, 0.336], ["Al", 0.1576, 0.0751, 0.7498], ["Al", 0.1094, 0.7955, 0.7197], ["O", 0.1309, 0.2023, 0.366], ["O", 0.1462, 0.8324, 0.0721], ["O", 0.8758, 0.7362, 0.1038], ["O", 0.1504, 0.4711, 0.7711], ["Mg", 0.6, 0.4325, 0.4511], ["O", 0.1383, 0.9194, 0.3259], ["O", 0.6983, 0.1231, 0.4201], ["Al", 0.7325, 0.3733, 0.6382], ["Mg", 0.3735, 0.2095, 0.4379], ["O", 0.8676, 0.2735, 0.2795], ["Al", 0.5789, 0.0623, 0.0428], ["Mg", 0.7992, 0.7568, 0.2754], ["O", 0.6508, 0.9392, 0.9578], ["O", 0.8579, 0.3783, 0.7266], ["O", 0.8888, 0.9991, 0.9973], ["Mg", 0.9888, 0.5127, 0.737], ["O", 0.6127, 0.3729, 0.2821], ["O", 0.0031, 0.6945, 0.7777], ["O", 0.0289, 0.7169, 0.3203], ["O", 0.7741, 0.3903, 0.4882], ["O", 0.0926, 0.8155, 0.562], ["O", 0.9465, 0.5641, 0.5654], ["O", 0.2542, 0.5738, 0.9802], ["O", 0.9213, 0.0298, 0.3131], ["Al", 0.6047, 0.1571, 0.5517], ["Al", 0.5447, 0.8102, 0.9212], ["Al", 0.0806, 0.1821, 0.5187], ["O", 0.5234, 0.2741, 0.4902], ["Mg", 0.4728, 0.928, 0.4825], ["O", 0.2584, 0.0609, 0.1374], ["O", 0.0986, 0.3302, 0.5733], ["O", 0.6589, 0.1821, 0.1182], ["O", 0.3596, 0.032, 0.3919], ["O", 0.6125, 0.8277, 0.516], ["O", 0.2243, 0.3757, 0.186], ["O", 0.6633, 0.5972, 0.4908], ["Al", 0.624, 0.2109, 0.8275], ["Al", 0.2599, 0.5702, 0.8223], ["O", 0.913, 0.3316, 0.9729], ["Mg", 0.9878, 0.8822, 0.4231], ["Al", 0.5687, 0.7002, 0.4226], ["Mg", 0.0032, 0.8616, 0.9647], ["Mg", 0.2269, 0.9417, 0.4817], ["Mg", 0.8705, 0.57, 0.0511], ["Mg", 0.7731, 0.4219, 0.2924], ["Mg", 0.3872, 0.4351, 0.9753], ["Mg", 0.95, 0.3931, 0.5021], ["O", 0.4973, 0.9918, 0.1612]]}, "run_times": ["r²SCAN and HSE06 on the channel in our DFT code, 2 runs (3 to 12 atoms): 17 to 235 s each on 16 vCPUs (AMD EPYC, Intel Xeon).", "melt, quench and vibrations of the glass with PET-MAD, 6 runs (126 atoms): 1,269 to 2,663 s each on 4 vCPUs (AMD EPYC, Intel Xeon).", "r²SCAN relaxation of the glass in our DFT code, 6 runs (126 atoms): 90 to 244 s each on 16 vCPUs (AMD EPYC, Intel Xeon).", "levels of the glass in our DFT code, once with HSE06 and twice with dielectric-dependent PBE0, 6 runs (126 atoms): 185 to 324 s each on 16 vCPUs (AMD EPYC).", "melt and quench of the film with PET-MAD, 16 runs (183 atoms): 3,259 to 4,164 s each on 4 vCPUs (AMD EPYC).", "relaxation of the sheet on the film with PET-MAD and D3, 16 runs (219 atoms): 639 to 955 s each on 4 vCPUs (AMD EPYC).", "r²SCAN+rVV10 relaxation of the stack in our DFT code, 16 runs (219 atoms): 109 to 239 s each on 16 vCPUs (AMD EPYC, Intel Xeon)."]}